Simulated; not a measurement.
{"formula": "Sc4ZrPt5", "space_group": "P4/mmm", "property": "plasma frequency and Fermi velocity", "method": {"name": "r²SCAN", "program": "The DFT code and BoltzTraP2 26.3.1", "known_error": "In our tests on 28 metals, its plasma frequencies missed the measured ones by 13% in the median and were mostly too high, most of all in the magnets Fe and FeSn, at 1.7 and 2.6 times the measured."}, "notes": ["BoltzTraP2 interpolated the bands from 1890 irreducible k-points. The sums over the Fermi surface are at 300 K, without spin–orbit coupling. The plasma frequency is Drude's, unscreened. All electrons are taken to have one mean free path λ, which isn't calculated. Correlations that make electrons heavier are left out."], "structure": {"cell": {"a": 3.282, "c": 16.603}, "sites": [["Sc", "2g", 0, 0, 0.2039], ["Sc", "2g", 0, 0, 0.4011], ["Zr", "1a", 0, 0, 0], ["Pt", "1d", 0.5, 0.5, 0.5], ["Pt", "2h", 0.5, 0.5, 0.104], ["Pt", "2h", 0.5, 0.5, 0.3032]], "relaxed_in": "r²SCAN", "starting_structure": "a calculated one from the Alexandria database"}, "values": {"plasma_frequency_eV": 6.32, "rms_fermi_velocity_1e5_m_per_s": 6.41, "resistivity_times_mean_free_path_1e-16_ohm_m2": 8.32, "lowest_plasma_frequency_eV": 5.48, "highest_plasma_frequency_eV": 6.7, "resistivity_times_mean_free_path_along_best_axis_1e-16_ohm_m2": 7.42, "resistivity_times_mean_free_path_along_worst_axis_1e-16_ohm_m2": 11.0}, "ground_state": {"method": "r²SCAN", "program": "dft", "energy_above_hull_meV_per_atom": 62, "magnetic_order": "none"}, "notes_on_the_results": {"notes": ["The plasma frequency is 6.70 eV in the ab plane and 5.48 along c, with a root mean square of 6.32. On their own k-mesh, these sums have 0.67 states per eV and atom at the Fermi level.", "The resistivity times λ is 7.42 × 10⁻¹⁶ Ω m² in the ab plane and 11.0 along c, with a harmonic mean of 8.32."]}, "run_times": {"this_property": ["r²SCAN single point with band energies (10 atoms, 288 k-points, bands at 56 k-points): 22 s on 4 vCPUs (AMD EPYC).", "r²SCAN single point with band energies, 9 runs (10 atoms, 288 k-points): from 9 s (bands at 128 k-points) to 25 s (bands at 945 k-points) on 16 vCPUs (AMD EPYC), summing to 2.7 min.", "BoltzTraP2, band interpolation and Boltzmann transport, 5 runs (10 atoms, 10 bands): from 14 s (304 irreducible k-points) to 33 s (1,890 irreducible k-points) on 4 vCPUs (AMD EPYC), summing to 1.7 min.", "Together these used 51 vCPU-minutes."]}}